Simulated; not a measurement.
{"formula": "Ba2MnPdO6", "space_group": "R-3m", "property": "electric field gradients and quadrupole couplings", "method": {"name": "r²SCAN+U (U = 1.7 eV on Mn)", "program": "dft", "known_error": "In our tests on 74 crystals, none a known magnet or with a U, 83 quadrupole couplings lay typically 10% from the measured ones, but small ones can be far off, and in four salts with nearly degenerate d orbitals Fe's Mössbauer splittings were mostly 1.6 to 3 times too large."}, "notes": ["The gradients are for atoms at rest. Vzz is the tensor's principal value of largest size. A coupling is the size of eQVzz/h, for the isotope's tabulated quadrupole moment Q (Stone, IAEA, INDC(NDS)-0833, 2021). A site's number counts its element's sites in the structure's order.", "The gradients are those of the magnetic state, whose order, uneven filling of the orbitals or slight distortion can give a site a gradient or an asymmetry that the structure's symmetry forbids. Where it makes a site's atoms differ, the largest is given. An NQR line leaves out the hyperfine field of that order, which would split it.", "The remaining notes are on the crystal's structure and ground state.", "In our tests on oxides, the gap in r²SCAN with a U missed measured ones by 0.5 eV on average, and was about as often too wide as too narrow.", "r²SCAN+U can choose the wrong magnetic order, or give one to a crystal that really has none."], "caution": "Some of these results are doubtful; see the notes after them.", "values": {"sites": {"Ba1": {"Vzz_1e21_V_per_m2": 5.06, "asymmetry": 0.01, "isotope": "137Ba", "quadrupole_coupling_size_MHz": 28.9, "highest_NQR_line_MHz": 14.4}, "Ba2": {"Vzz_1e21_V_per_m2": 7.02, "asymmetry": 0.0, "isotope": "137Ba", "quadrupole_coupling_size_MHz": 40.0, "highest_NQR_line_MHz": 20.0}, "Mn1": {"Vzz_1e21_V_per_m2": -0.31, "asymmetry": 0.15, "Vzz_axis": "at 49° to its shortest bond (to O)", "isotope": "55Mn", "quadrupole_coupling_size_MHz": 2.47, "highest_NQR_line_MHz": 0.737}, "Mn2": {"Vzz_1e21_V_per_m2": -0.81, "asymmetry": 0.0, "Vzz_axis": "along c", "isotope": "55Mn", "quadrupole_coupling_size_MHz": 6.47, "highest_NQR_line_MHz": 1.94}, "Pd": {"Vzz_1e21_V_per_m2": null}, "O1": {"Vzz_1e21_V_per_m2": 11.4, "asymmetry": 1.0, "isotope": "17O", "quadrupole_coupling_size_MHz": 7.07, "highest_NQR_line_MHz": 1.87}, "O2": {"Vzz_1e21_V_per_m2": 15.9, "asymmetry": 0.08, "isotope": "17O", "quadrupole_coupling_size_MHz": 9.84, "highest_NQR_line_MHz": 2.95}}}, "structure": {"cell": {"a": 5.717, "c": 28.336}, "sites": [["Ba", "6c", 0, 0, 0.1227], ["Ba", "6c", 0, 0, 0.2902], ["Mn", "3a", 0, 0, 0], ["Mn", "3b", 0, 0, 0.5], ["Pd", "6c", 0, 0, 0.4099], ["O", "18h", 0.149, 0.851, 0.4574], ["O", "18h", 0.1569, 0.8431, 0.04]], "relaxed_in": "r²SCAN+U (U = 1.7 eV on Mn)", "starting_structure": "a calculated one from the Alexandria database"}, "ground_state": {"method": "r²SCAN+U", "program": "dft", "energy_above_hull_meV_per_atom": 52, "magnetic_order": "antiferromagnetic", "kind_of_order_is_decided_in_this_method": false}, "notes_on_the_results": {"notes": ["In 10²¹ V/m², Vzz comes out as +2.9 (asymmetry 0.03) at Pd. That isn't given as a value, since it's what is left of large parts that cancel, on which our codes have disagreed.", "By Löwdin's projections, Mn1's d orbitals hold 4.98 electrons, and dxy + dx²−y² − (dxz + dyz)/2 − dz² is −0.01, with z along the axis of Vzz; Mn2's d orbitals hold 5.04 electrons, and dxy + dx²−y² − (dxz + dyz)/2 − dz² is +0.01, with z along the axis of Vzz. These counts move charge from anions to cations, so they compare only between sites with like neighbours, and to about 0.03 electron. A positive imbalance makes Vzz more positive, but uneven p orbitals, which aren't counted, often outweigh it.", "Where the asymmetry is near 1, Vzz's sign and axis say little.", "The remaining notes are on the crystal's structure and ground state.", "The magnetic order is undecided, since the lowest states are too close to rank with confidence."]}, "run_times": {"this_property": ["r²SCAN+U single point with electric field gradients (40 atoms, 100 k-points, spin-polarised): 2.4 min on 16 vCPUs (AMD EPYC).", "r²SCAN+U single point (40 atoms, 100 k-points, spin-polarised): 2.2 min on 16 vCPUs (AMD EPYC).", "Together these used 73 vCPU-minutes."]}}